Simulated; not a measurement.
{"material": "amorphous Zn₆₇Ge₂₅In₈ oxide", "nominal_atomic_percent": {"Ge": 10.92, "In": 3.49, "O": 56.33, "Zn": 29.26}, "how_its_cells_were_made": "The learned potential PET-MAD-S 1.6 cooled 6 melts of about 103 atoms (starting temperature 2800 to 3700 K) at 61 to 81 K/ps, with its pressure corrected to DFT's, to 45% of their starting temperature, and then to 300 K in a few ps. VASP, in r²SCAN+rVV10 without spin, then relaxed each glass's atoms and volume at 0 K. Springs kept the hot anions from pairing. So fast a quench leaves more disorder than a real glass has, and the composition may really crystallise or unmix.", "cell": "Number 4 of 6. One cell's values scatter about the glass's.", "atoms_in_the_cell": {"Ge": 11, "In": 4, "O": 58, "Zn": 30}, "structure": {"method": "A learned potential's quench, last relaxed in r²SCAN+rVV10 by our DFT code.", "cubic_cell_side_angstrom": 10.948, "positions_angstrom": {"Ge": [[8.35, 4.62, 2.11], [6.58, 2.26, 1.23], [10.69, 3.12, 0.57], [5.17, 7.43, 9.04], [8.37, 4.92, 7.68], [7.28, 0.34, 8.12], [3.68, 3.62, 1.49], [0.81, 8.58, 10.76], [10.32, 9.61, 3.46], [0.35, 3.62, 6.95], [10.34, 7.44, 7.22]], "In": [[9.08, 10.79, 0.19], [5.25, 6.66, 1.77], [4.13, 7.11, 4.8], [8.01, 0.58, 3.5]], "O": [[9.35, 4.34, 0.68], [9.86, 7.98, 2.83], [6.77, 7.25, 8.35], [3.36, 5.32, 5.57], [0.06, 7.66, 5.64], [0.8, 5.92, 3.65], [4.97, 2.36, 1.94], [9.14, 10.04, 4.72], [6.64, 3.11, 10.69], [0.54, 10.08, 7.11], [0.99, 9.82, 4.04], [3.53, 0.03, 2.94], [9.65, 3.62, 7.76], [7.54, 4.34, 6.09], [10.81, 9.96, 10.18], [6.12, 1.65, 7.77], [9.96, 1.75, 10.65], [7.34, 0.71, 1.44], [6.93, 4.54, 8.63], [1.33, 5.03, 7.22], [4.74, 10.38, 0.53], [9.02, 5.85, 9.27], [0.07, 3.44, 5.23], [4.79, 2.46, 5.33], [0.1, 2.85, 2.21], [7.95, 7.39, 4.94], [6.15, 10.64, 3.91], [0.17, 6.97, 0.21], [4.64, 9.06, 8.55], [1.25, 8.84, 1.5], [8.12, 1.88, 5.02], [0.91, 2.25, 7.9], [8.92, 5.05, 3.68], [3.8, 3.19, 8.34], [9.65, 10.73, 2.27], [0.73, 3.91, 10.29], [2.8, 0.68, 9.08], [6.84, 10.1, 6.94], [2.91, 3.77, 3.05], [5.45, 5.61, 3.74], [8.95, 0.74, 7.76], [2.83, 2.46, 0.45], [2.22, 8.8, 9.73], [9.1, 8.59, 7.7], [8.28, 8.77, 0.08], [5.47, 7.61, 10.76], [7.3, 10.88, 9.81], [5.57, 8.22, 5.66], [9.41, 5.99, 6.69], [4.31, 5.06, 0.82], [3.84, 7.97, 2.9], [3.55, 10.94, 6.11], [2.68, 7.98, 6.14], [3.86, 6.4, 8.52], [7.48, 3.16, 2.47], [7.42, 5.89, 1.3], [0.52, 7.19, 8.51], [6.51, 8.33, 2.33]], "Zn": [[0.66, 7.01, 2.13], [2.24, 2.62, 9.5], [9.77, 6.72, 4.45], [3.76, 1.47, 7.36], [4.3, 4.05, 4.41], [9.1, 3.47, 4.95], [0.01, 5.65, 9.72], [2.41, 7.71, 8.07], [8.4, 7.75, 9.42], [2.46, 9.4, 2.83], [7.63, 4.92, 10.41], [6.36, 9.45, 10.89], [7.05, 5.71, 4.79], [1.16, 10.67, 8.75], [6.58, 2.52, 6.0], [4.89, 9.69, 6.71], [1.88, 9.77, 5.82], [3.36, 4.83, 7.45], [7.34, 8.15, 6.71], [1.53, 6.27, 5.5], [5.64, 3.14, 8.99], [10.05, 1.92, 8.74], [3.63, 0.89, 1.24], [3.7, 10.12, 9.89], [0.99, 3.99, 3.47], [8.27, 7.77, 1.71], [4.47, 0.76, 4.47], [6.85, 8.83, 4.25], [9.69, 10.34, 6.57], [5.1, 9.75, 2.43]]}}, "density": {"method": "The volume that VASP's r²SCAN+rVV10 gave after the learned potential's quench.", "known_error": "It was 4% from the measured density (root mean square) in 45 oxide glasses and dense films.", "g_per_cm3": 5.25}, "thermal_conductivity": {"method": "Calculated by the harmonic theory of Allen and Feldman, in r²SCAN+rVV10 without spin, by our plane-wave PAW DFT code. That relaxed the cell's atoms again at its volume, to 0.003 eV/Å, and found its force constants by perturbation theory, at 500 eV and Γ. They were interpolated to 4×4×4 wavevectors, with the long-ranged forces of the Born charges. A mode's diffusivity sums its couplings to the others by the heat flux, and we gave that sum's delta function a Gaussian's standard deviation of 0.93 meV, which is four spacings of the lower half of the modes. The modes have Bose–Einstein statistics, and the structure is frozen at every temperature. Anharmonicity, the long free paths of sound waves, any electrons' heat and a film's interfaces are left out.", "known_error": "It usually reads low, and it failed its check on films. For about 55 bulk oxide glasses at room temperature, it gave a median 0.8 of the measured value, and 0.65 to 1.1 for eight in ten. About a quarter of those were measured as diffusivities, which we multiplied by our own heat capacities. For 19 oxide and nitride films the median was 0.8 too, but that range was 0.5 to 1.6, and it predicted the changes between one laboratory's films no better than assuming none. In–Zn and In–Ga–Zn oxides read 0.45 to 0.75, and no oxide of Hf or Zr could be checked. Other temperatures are nearly unchecked, and the cold values can be much lower still, as Si₃N₄'s was at 100 K.", "at_300_k_w_per_m_k": 0.715, "along_x_y_and_z_at_300_k_w_per_m_k": [0.668, 0.68, 0.797], "by_temperature_w_per_m_k": {"100 K": 0.446, "150 K": 0.561, "200 K": 0.633, "250 K": 0.681, "300 K": 0.715, "400 K": 0.755, "500 K": 0.777, "600 K": 0.791}}, "dielectric_response": {"method": "Perturbation theory in r²SCAN+rVV10 by our DFT code, on a shifted 2×2×2 mesh, with the ions' part from the harmonic modes at Γ. One soft mode can dominate that part in a cell.", "known_error": "These weren't themselves checked against measurements. In 356 oxide cells both constants were a median 2% above those of a method in VASP, whose static constant erred by about 25% against measured oxides. That one was 1.6 to 1.8 times too high for five of nine films with much La or Zr, and only 0.4 to 0.6 of the four highest measured constants, those of Nb₂O₅, SrTa₂O₆, LaLuO₃ and a bismuth borate.", "electronic_dielectric_constant": 3.74, "static_dielectric_constant": 10.8, "mean_born_charges_e": {"Ge": 3.27, "In": 3.2, "O": -1.93, "Zn": 2.11}}, "run_times": ["r²SCAN+rVV10 relaxation, perturbation theory with a field and Allen–Feldman sums in our DFT code (103 atoms): 748 s on 16 vCPUs (AMD EPYC)."]}